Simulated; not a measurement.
{"formula": "B4C", "space_group": "Cm", "property": "pair of antisites", "of": {"defect": "B and C on each other's sites", "charge": 0}, "method": {"name": "r²SCAN supercell, relaxed in a fixed cell", "program": "dft", "known_error": "It wasn't checked against measurement; in seven tests a larger cell changed it by up to 0.34 eV, and may change it by more where the two atoms aren't neighbours or leave their sites."}, "notes": ["Two nearby atoms of unlike elements, from among B and C, were exchanged in a supercell of 120 atoms that repeats every 10.1 Å, and all atoms were relaxed in the fixed cell.", "Only the neutral defect was calculated, though in a crystal with a gap a charged one may cost less.", "An element's sites are numbered in the order in which the structure lists them.", "The remaining notes are on the crystal's structure and ground state.", "The gap in r²SCAN is typically 20 to 30% too narrow, by our tests."], "structure": {"cell": {"a": 8.753, "b": 5.594, "c": 5.045, "beta": 118.8}, "sites": [["B", "2a", 0, 0, 0], ["B", "2a", 0.1852, 0, 0.6568], ["B", "2a", 0.3834, 0, 0.6312], ["B", "2a", 0.6939, 0, 0.8083], ["B", "4b", 0.0249, 0.1625, 0.324], ["B", "4b", 0.1327, 0.2568, 0.1185], ["B", "4b", 0.2509, 0.2543, 0.5141], ["B", "4b", 0.3566, 0.161, 0.304], ["C", "2a", 0.1965, 0, 0.9944], ["C", "2a", 0.5729, 0, 0.9232], ["C", "2a", 0.8177, 0, 0.701]], "relaxed_in": "r²SCAN", "starting_structure": "a calculated one from the Alexandria database"}, "values": {"energy_to_exchange_two_nearby_atoms_eV": 0.25}, "ground_state": {"method": "r²SCAN", "program": "dft", "energy_above_hull_meV_per_atom": 0, "magnetic_order": "none"}, "notes_on_the_results": {"notes": ["The cheapest pair is B2–C1 (1.66 Å), whose exchange takes 0.25 eV.", "The mean distance to the atoms that were nearest to each site goes from 1.79 to 1.74 Å with C on B2's site and from 1.74 to 1.78 Å with B on C1's site.", "The crystal's gap in r²SCAN is 3.22 eV, and the swap leaves no level deep in it, and no free electrons or holes.", "A learned potential (PET-OMat) gave DFT its first guesses, and found no other low minimum by pushing the atoms around this pair, leaving aside any in which it goes back. Also relaxed: B8–C1 (1.76 Å), 0.01 eV higher; B5–C1 (2.87 Å), 0.25 eV higher; B1–C1 (1.73 Å), 0.41 eV higher; B5–C1 (3.10 Å), 0.42 eV higher; B5–C1 (3.16 Å), 0.43 eV higher; B3–C1 (2.82 Å), 0.49 eV higher; B6–C1 (1.76 Å), 0.53 eV higher; B7–C1 (2.81 Å), 0.61 eV higher; B3–C1 (2.99 Å), 0.66 eV higher; B7–C1 (3.04 Å), 0.74 eV higher. Further pairs were relaxed only with that potential, which puts B4–C1 (2.95 Å), B3–C2 (1.60 Å), B4–C2 (1.43 Å) and 19 more higher, though it can misrank them. The relaxation kept any symmetry that the pair has, which may be all that stops its atoms from going back."]}, "run_times": {"this_property": ["The learned potential PET-OMat, relaxations of a supercell with an antisite pair (120 atoms, 33 defect positions): 3.0 min on 16 vCPUs (AMD EPYC).", "r²SCAN relaxation in a fixed cell, 12 runs (120 atoms, 9 k-points): from 54 s (5 steps) to 2.1 min (6 steps) on 16 vCPUs, summing to 16 min.", "r²SCAN single point, 24 runs (120 atoms): from 19 s (24 k-points) to 1.7 min (9 k-points, spin-polarised) on 16 vCPUs, summing to 24 min.", "r²SCAN single point, 2 runs (15 atoms): 3 s (72 k-points) and 6 s (192 k-points) on 4 vCPUs (AMD EPYC).", "Together these used 11 vCPU-hours.", "Its runs, timed or not, include those on the perfect crystal."]}}